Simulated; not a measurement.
{"step": "Ir(cod)(Cp)* + O* → Ir(cyclo[CCHCHCHCH])(cod)* + OH*", "abbreviations": {"cod": "1,5-cyclooctadiene, C8H12", "Cp": "cyclopentadienyl, C5H5"}, "face": "Ir(100)", "about": "Part of a network of reactions for the thermal atomic layer deposition of Ir on itself. The slab was cut from the crystal at rev-vdW-DF2's lattice (a = 3.859 Å), and is 7.7 Å thick, with its lowest 60% of atoms held. In rev-vdW-DF2 its surface energy is 22% above that of the lowest face that was tried, (111). In rev-vdW-DF2's tests of this slab with Cl, CO and an adatom, a finer k-mesh than the energies' moved an energy of adsorption by up to 0.009 eV (0.5%), a wider cell (where the site was the same) by 0.02 eV (0.9%), and more held layers by 0.06 eV (3.3%), where the percentages are of those energies' mean size. This face is as it was cut. A real clean Ir(100) takes on a denser, nearly hexagonal top layer, which many adsorbates undo, and which wasn't calculated.", "method": "Plane-wave PAW DFT in our DFT code. rev-vdW-DF2 made the structures and vibrations, from starts that learned potentials proposed, and r²SCAN+rVV10, optB88-vdW and RPBE are single points on those structures. optB88-vdW is close kin to rev-vdW-DF2, so their agreement shows little, and RPBE has no dispersion, so it binds large fragments too weakly. A star marks what is adsorbed. Each fragment is alone in its cell on a clean face, where a film that grows is crowded and rough. Energies are electronic, with no zero-point energy unless they say so. The slab is Ir125, with its lowest 75 atoms held, in a cell of 1.86 nm² by 27.5 Å, with a dipole correction. Its k-mesh is 2×2 shifted for structures and 3×3 shifted for energies, which are extrapolated from a Gaussian smearing of 0.2 eV. Each energy had a search for lower electronic states. rev-vdW-DF2's also tested for a magnet, and the other methods have spin only where it found one. Wavenumbers are with the slab held still, so by the reduced mass the stretch of a bond to one of its atoms is too low, by up to about half where that atom is much the lighter. Reactants and products are each at their lowest found, and apart, from runs that aren't among those timed here. For a metal complex that any cycle doses, a whole silane, H2, O2, O3 and N2O, that is only among the forms in which it lands from the gas. Atoms count as bonded within 1.22 times the sum of their covalent radii plus 0.1 Å, and hollows of different stacking aren't told apart.", "search": "The learned potential PET-MAD began 18 scans and 40 guesses with the bonds half made, and refined the lowest, which it also tried at 24 other places. Another learned potential climbed from 32 copies of the lowest tops. DFT tried 5 of the lowest paths, and a lower one may exist. Moves between sites and conformers are taken to be faster than the step. One calculator jumped between all these structures, which is the likely cause of any warning on its trajectory's energy.", "known_errors": ["Against 15 barriers of small molecules on Ru, Rh, Ir and NiAl, derived from measurements (three are those of functionals that match molecular beams, one of them RPBE), the mean absolute error was 0.41 eV (46% of the mean size) in rev-vdW-DF2, 0.50 (55%) in r²SCAN+rVV10, 0.35 (39%) in optB88-vdW and 0.16 (18%) in RPBE. On average rev-vdW-DF2 put the 7 from the gas 0.56 eV (77%) too low, the 5 splittings on the surface 0.29 eV (31%) too low and the 3 recombinations 0.28 eV (22%) too high. In rev-vdW-DF2, 29 differences between them of over 0.2 eV (0.87 on average) were 58% off, and 86% had the right sign. So rev-vdW-DF2 missed our pass mark (0.2 eV and 25%, with differences under 50% off and 85% right in sign). RPBE met it. Trends between faces are barely tested. No measured case had a halogen, a precursor or a large ligand, or was on Mo or a silicide.", "In all 26 whole reactions that were checked against tabulated enthalpies (of metal halides, carbonyls and RuO₄), all four methods put the way from the gaseous precursor to the film too far uphill, by a mean 1.6 to 1.9 eV a molecule (47% to 57% of the mean size). Their spread doesn't show this error, and how it's shared among the steps is unknown.", "A random 162 steps were searched again on PET-MAD alone, about three times as hard and from another seed. In rev-vdW-DF2 its top was over 0.1 eV lower (about 14% of a typical barrier) in 24, and that much higher in 11. Only 10 of the lower ones were converged saddles that lead to the products, and those were at most 0.5 eV lower.", "As a test of the program alone, VASP made r²SCAN+rVV10 single points on the same structures for 1099 steps of smaller fragments without spin. Its barriers differed from our DFT code's by a mean 0.004 eV (0.6% of their mean size), and by at most 0.03."], "outcome": "The top is a saddle that was converged on DFT's forces, with a negative curvature along its mode. DFT relaxations from its two sides gave the structures before and after it. Those could stop at 0.05 eV/Å, so either may be a shelf and no true minimum.", "top_above_the_reactants_eV": {"r²SCAN+rVV10": 0.42, "optB88-vdW": 0.48, "RPBE": 0.64}, "reaction_energy_eV": {"rev-vdW-DF2": -3.7, "r²SCAN+rVV10": -4.03, "optB88-vdW": -3.63, "RPBE": -2.74, "range": "1.29 eV, 37% of their mean size (0.40 eV without RPBE)", "signs": "agree"}, "rates": {"about": "By transition-state theory, at kT/h over the highest in free energy of the top and the two sides, with no tunnelling, diffusion or count of equivalent paths. Where two fragments meet, a constant is per site, and is to be multiplied by both coverages. The adsorbate's atoms vibrate harmonically on a rigid slab, with imaginary modes and those under 50 cm⁻¹ raised to that, which understates the entropy of what is loosely bound.", "°C": [200, 300, 400], "forward": {"rev-vdW-DF2_zero_point_change_to_the_top_eV": -0.15, "rev-vdW-DF2_prefactor_over_the_top_at_300_°C_per_s": "1.8e+12", "log10_rate_constant_per_s": {"rev-vdW-DF2": [9.4, 9.9, 10.3], "r²SCAN+rVV10": [9.3, 9.9, 10.2], "optB88-vdW": [8.7, 9.4, 9.8], "RPBE": [6.9, 7.9, 8.6], "range": [2.5, 2.0, 1.7], "range_without_RPBE": [0.7, 0.5, 0.5]}}, "backward": {"rev-vdW-DF2_zero_point_change_to_the_top_eV": -0.18, "rev-vdW-DF2_prefactor_over_the_top_at_300_°C_per_s": "1.0e+13", "log10_rate_constant_per_s": {"rev-vdW-DF2": [-28.9, -21.5, -16.4], "r²SCAN+rVV10": [-32.5, -24.5, -18.9], "optB88-vdW": [-28.8, -21.5, -16.3], "RPBE": [-21.2, -15.2, -11.0], "range": [11.3, 9.3, 7.9], "range_without_RPBE": [3.7, 3.0, 2.6]}}}, "in_rev-vdW-DF2": {"apart": {"Ir(cod)(Cp)*": "C to 1 Ir (×5)", "O*": "O to 2 Ir", "Ir(cyclo[CCHCHCHCH])(cod)*": "Ir to 4 Ir; C to 1 Ir (×5)", "OH*": "O to 2 Ir"}, "along_the_path": {"before": {"eV_against_the_top_on_the_structures_mesh": -0.55, "parting_C22–H23_Å": 1.09, "forming_H23–O32_Å": 1.97, "bonded": "C to 1 Ir (×5); O to 2 Ir"}, "top": {"eV_against_the_top_on_the_structures_mesh": 0.0, "parting_C22–H23_Å": 1.42, "forming_H23–O32_Å": 1.18, "bonded": "C to 2 Ir; C to 1 Ir (×4); O to 2 Ir"}, "after": {"eV_against_the_top_on_the_structures_mesh": -1.37, "parting_C22–H23_Å": 3.58, "forming_H23–O32_Å": 1.0, "bonded": "Ir to 1 Ir; C to 1 Ir (×5); O to 2 Ir"}}, "at_the_top": {"bonds_to_the_slab_Å": {"C22–Ir(s)": [2.26, 2.36], "C24–Ir(s)": [2.3], "C26–Ir(s)": [2.16], "C28–Ir(s)": [2.16], "C30–Ir(s)": [2.26], "O32–Ir(s)": [2.03, 2.03]}, "own_bonds_Å": {"Ir1–C2": 2.12, "Ir1–C4": 2.12, "C2–C4": 1.43, "C4–C6": 1.52, "C6–C9": 1.55, "Ir1–C12": 2.11, "C9–C12": 1.51, "Ir1–C14": 2.13, "C12–C14": 1.44, "C14–C16": 1.52, "C2–C19": 1.52, "C16–C19": 1.54, "Ir1–C22": 2.12, "Ir1–C24": 2.28, "C22–C24": 1.51, "C24–C26": 1.49, "C26–C28": 1.51, "Ir1–C30": 2.29, "C22–C30": 1.51, "C28–C30": 1.49, "H23–O32": 1.18}, "bader_charge_e": -0.61, "bader_charges_e": {"Ir1": 0.53, "C2": -0.09, "C4": -0.07, "C6": 0.05, "C9": 0.05, "C12": -0.06, "C14": -0.1, "C16": 0.06, "C19": 0.06, "C22": -0.39, "C24": -0.23, "C26": -0.1, "C28": -0.1, "C30": -0.24, "O32": -0.9}, "work_function_eV": {"clean": 5.81, "with_it": 4.5}, "d_band_centre_of_the_bonded_atoms_when_clean_eV": -2.03, "largest_move_of_a_slab_atom_Å": 0.12, "wavenumbers_cm-1": "1078i 20 27 49 56 75 79 145 163 169 181 201 246 248 313 335 340 373 392 400 434 444 477 494 508 515 562 574 581 673 682 717 728 753 768 781 794 809 819 828 857 873 877 878 883 902 906 951 963 969 978 986 994 996 1057 1070 1144 1153 1161 1165 1189 1193 1196 1211 1214 1236 1260 1280 1285 1289 1311 1321 1343 1346 1401 1417 1430 1434 1440 1464 2906 2913 2954 2960 2966 2975 2985 2991 2995 2999 3008 3011 3014 3023 3034 3046", "structure_Å": "Ir1 0.00 0.00 3.97; C2 1.40 0.17 5.55; H3 2.27 -0.47 5.33; C4 1.33 1.41 4.84; H5 2.12 1.61 4.11; C6 0.61 2.64 5.36; H7 1.13 3.54 5.00; H8 0.67 2.66 6.46; C9 -0.86 2.70 4.89; H10 -1.47 3.28 5.60; H11 -0.91 3.24 3.93; C12 -1.47 1.33 4.68; H13 -2.33 1.33 3.99; C14 -1.36 0.24 5.60; H15 -2.13 -0.53 5.52; C16 -0.70 0.37 6.96; H17 -1.24 -0.25 7.69; H18 -0.79 1.41 7.32; C19 0.78 -0.07 6.92; H20 0.84 -1.15 7.13; H21 1.37 0.44 7.71; C22 -0.01 0.20 1.86; H23 0.02 1.62 1.84; C24 -1.16 -0.75 2.16; H25 -2.19 -0.48 2.38; C26 -0.69 -2.16 2.07; H27 -1.18 -2.91 2.71; C28 0.82 -2.12 2.06; H29 1.35 -2.82 2.71; C30 1.19 -0.67 2.13; H31 2.20 -0.33 2.41; O32 0.05 2.75 1.51; Ir(s) -1.36 0.15 0.05; Ir(s) 1.48 0.14 0.04; Ir(s) -1.30 -2.60 0.05; Ir(s) 1.41 -2.59 0.04; Ir(s) -1.38 2.91 0.09; Ir(s) 1.50 2.90 0.09"}}, "notes": ["Ir(cod)(Cp)* is taken as it lands from the gas, with no full bond from its Ir to the slab. A form with one may be much lower, and may be the one in which it lands on another face.", "Whatever has over nine atoms other than H is in a wider cell than the rest. Each energy is taken against its own cell's clean slab."], "doubts": ["Some of these results are doubtful; see the notes after them."], "notes_on_the_results": {"doubts": ["Ir(cyclo[CCHCHCHCH])(cod)* has a ring that lies on the slab, and holds its Ir by only one carbon, so it's well on the way to splitting.", "The minimum just before the top, with the reactants side by side, lies 0.14 eV below them apart, so the barrier from there is that much higher."]}, "run_times": ["a search for a fragment's poses with the learned potential PET-MAD (156 atoms): 2,049 s on 16 vCPUs (Intel Xeon).", "a search for a step's saddles with the learned potential PET-MAD (157 atoms): 2,647 s on 16 vCPUs (AMD EPYC).", "rev-vdW-DF2 search for a saddle and its ends in our DFT code, with the learned potential PET-MAD choosing the steps, 2 runs (157 atoms): 9,061 to 29,355 s each on 16 vCPUs (Intel Xeon).", "rev-vdW-DF2 relaxation of a slab in our DFT code (125 atoms): 186 s on 16 vCPUs (Intel Xeon).", "a run of our DFT code that needed more memory, 2 runs (125 to 157 atoms): 280 to 365 s each on 16 vCPUs (AMD EPYC, Intel Xeon).", "rev-vdW-DF2 single point on a slab in our DFT code, with a search for lower electronic states, 2 runs (125 to 157 atoms): 668 to 1,316 s each on 32 vCPUs (Intel Xeon).", "r²SCAN+rVV10 single point on a slab in our DFT code, with a search for lower electronic states, 2 runs (125 to 157 atoms): 524 to 818 s each on 16 vCPUs (AMD EPYC, Intel Xeon).", "optB88-vdW single point on a slab in our DFT code, with a search for lower electronic states, 2 runs (125 to 157 atoms): 178 to 528 s each on 16 vCPUs (AMD EPYC, Intel Xeon).", "RPBE single point on a slab in our DFT code, with a search for lower electronic states, 2 runs (125 to 157 atoms): 162 to 165 s each on 16 vCPUs (AMD EPYC).", "rev-vdW-DF2 single point on a slab in our DFT code, with a search for lower electronic states (125 atoms): 92 s on 16 vCPUs (AMD EPYC).", "searches for saddles and their ends with a learned potential, and not DFT (157 atoms): 37 s on one shared H100.", "rev-vdW-DF2 force constants of an adsorbate by finite differences in our DFT code, 6 runs (157 atoms): 1,474 to 1,746 s each on 16 vCPUs (AMD EPYC)."]}